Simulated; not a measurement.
{"formula": "Ti2NiCu", "space_group": "Pmm2", "property": "electric field gradients and quadrupole couplings", "method": {"name": "r²SCAN", "program": "our DFT code", "known_error": "In our tests on 74 crystals, none a known magnet or with a U, 83 quadrupole couplings lay typically 10% from the measured ones, but small ones can be far off, and in four salts with nearly degenerate d orbitals Fe's Mössbauer splittings were mostly 1.6 to 3 times too large."}, "notes": ["The gradients are for atoms at rest. Vzz is the tensor's principal value of largest size. A coupling is the size of eQVzz/h, for the isotope's tabulated quadrupole moment Q (Stone, IAEA, INDC(NDS)-0833, 2021). A site's number counts its element's sites in the structure's order.", "The gradient at Ni is less sure than the known error says. In our repeats of gradients over 0.3 × 10²¹ V/m² that passed our other checks, our DFT code's and VASP's sizes differed by over a quarter at 17 of 48 sites of Ni and 12 of 44 of Ir, against 4% of all others.", "The gradients are those of the magnetic state, whose order, uneven filling of the orbitals or slight distortion can give a site a gradient or an asymmetry that the structure's symmetry forbids. Where it makes a site's atoms differ, the largest is given. An NQR line leaves out the hyperfine field of that order, which would split it."], "caution": "Some of these results are doubtful; see the notes after them.", "structure": {"cell": {"a": 2.738, "b": 4.306, "c": 4.636}, "sites": [["Ti", "1a", 0, 0, 0], ["Ti", "1b", 0, 0.5, 0.4221], ["Ni", "1c", 0.5, 0, 0.5337], ["Cu", "1d", 0.5, 0.5, 0.8889]], "relaxed_in": "r²SCAN", "starting_structure": "a calculated one from the Materials Project"}, "values": {"sites": {"Ti1": {"Vzz_1e21_V_per_m2": -1.0, "asymmetry": 0.6, "isotope": "49Ti", "quadrupole_coupling_size_MHz": 5.99, "highest_NQR_line_MHz": 1.23}, "Ti2": {"Vzz_1e21_V_per_m2": -0.91, "asymmetry": 0.19, "isotope": "49Ti", "quadrupole_coupling_size_MHz": 5.44, "highest_NQR_line_MHz": 1.16}, "Ni": {"Vzz_1e21_V_per_m2": 2.49, "asymmetry": 0.08, "isotope": "61Ni", "quadrupole_coupling_size_MHz": 9.77, "highest_NQR_line_MHz": 4.89}, "Cu": {"Vzz_1e21_V_per_m2": 0.66, "asymmetry": 0.77, "Vzz_axis": "along a (towards a neighbouring Cu)", "isotope": "63Cu", "quadrupole_coupling_size_MHz": 3.51, "highest_NQR_line_MHz": 1.92}}}, "ground_state": {"method": "r²SCAN", "program": "our DFT code", "energy_above_hull_meV_per_atom": 50, "magnetic_order": "antiferromagnetic", "kind_of_order_is_decided_in_this_method": false}, "notes_on_the_results": {"notes": ["By Löwdin's projections, Cu's d orbitals hold 9.63 electrons, and dxy + dx²−y² − (dxz + dyz)/2 − dz² is −0.03, with z along the axis of Vzz. These counts move charge from anions to cations, so they compare only between sites with like neighbours, and to about 0.03 electron. A positive imbalance makes Vzz more positive, but uneven p orbitals, which aren't counted, often outweigh it.", "At Ti1, Ti2 and Ni, a coarser mesh of k-points may change the gradient by up to a quarter, or by 0.04 × 10²¹ V/m² where it is small.", "The remaining notes are on the crystal's structure and ground state.", "Learned potentials relaxed some other structures of this formula and put them higher, and DFT didn't calculate them, so one may still be lower.", "The magnetic order is undecided, since the lowest states are too close to rank with confidence. DFT often gives a metal weak moments that the real one lacks, so this one's may not be real."]}, "run_times": {"this_property": ["Our DFT code, r²SCAN single point with electric field gradients, 2 runs (8 atoms, spin-polarised): 75 s (1,700 k-points) and 2.3 min (3,696 k-points) on 16 vCPUs (AMD EPYC).", "Our DFT code, r²SCAN single point (8 atoms, 1,870 k-points, spin-polarised): 90 s on 16 vCPUs (AMD EPYC).", "Together these used 81 vCPU-minutes."]}}